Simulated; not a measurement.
{"formula": "NiSi", "space_group": "Pnma", "property": "a first look at the mean thermal expansion and, from orthorhombic up, each axis's", "method": {"name": "quasi-harmonic phonons in a learned potential, starting from the crystal as relaxed in r²SCAN", "program": "the learned potential PET-MAD", "settings": {"potential": "PET-MAD"}, "run_in": "PET-MAD", "by_quantity": ["bulk modulus: PET-MAD, Reuss's bound at 300 K, on a structure that the potential relaxed and DFT didn't", "Grüneisen parameter: PET-MAD, quasi-harmonic to first order, on a structure that the potential relaxed and DFT didn't, at 300 K", "heat capacity: PET-MAD, quasi-harmonic to first order, at constant pressure, on a structure that the potential relaxed and DFT didn't, at 300 K", "linear thermal expansion: PET-MAD, quasi-harmonic to first order, on a structure that the potential relaxed and DFT didn't, at 300 K; a mean over directions"], "in_general": "The potential, not DFT, relaxes the crystal, whose phonons are calculated with it pulled and pushed. Grüneisen's relation gives the expansion, at the volume of 0 K. A potential's phonons can change erratically with strain. Which axis expands most is often wrong. The potential gives the forces and stresses. Our own scripts relax the crystal and take its compliance and force constants by finite differences, phonopy interpolates those, and the scripts sum over the modes.", "caveats": ["The phonons are on a dense mesh, with the crystal pulled and pushed a little. The axes are those of its cell in Pnma, with a = 5.14, b = 3.30 and c = 5.63 Å. The values along them are very unsure: the length of our pulls alone can part two equivalent directions by 10 × 10⁻⁶/K, as it did when hcp Zr was treated as orthorhombic. It leaves out electrons, spins, defects, melting and other changes of phase, and any anharmonicity beyond the modes' shift with strain.", "This first-order formula was chosen here over the full quasi-harmonic one because it matched measured expansions better, and this crystal may have been among those compared."]}, "values": {"mean_linear_thermal_expansion_at_300_K_by_a_learned_potential_in_10⁻⁶/K": 10.2, "mean_linear_thermal_expansion_from_300_to_1000_K_by_a_learned_potential_in_10⁻⁶/K": null, "mean_Grüneisen_parameter_at_300_K_by_a_learned_potential": 1.61, "thermal_pressure_coefficient_at_300_K_by_a_learned_potential_in_MPa/K": 4.83, "Reuss_bulk_modulus_at_300_K_by_a_learned_potential_in_GPa": "157.7 (and 158.1 at 0 K without vibrations)", "heat_capacity_at_constant_pressure_at_300_K_by_a_learned_potential_in_J/(K·mol_of_atoms)": 22.1, "thermal_expansion_along_a_at_300_K_by_a_learned_potential_in_10⁻⁶/K": 19.4, "thermal_expansion_along_b_at_300_K_by_a_learned_potential_in_10⁻⁶/K": -5.4, "thermal_expansion_along_c_at_300_K_by_a_learned_potential_in_10⁻⁶/K": 16.6}, "structure": {"cell": {"a": 5.105, "b": 3.353, "c": 5.559}, "sites": [["Ni", "4c", 0.0079, 0.25, 0.1888], ["Si", "4c", 0.1787, 0.25, 0.584]], "relaxed_in": "r²SCAN", "starting_structure": "a measured one from the Crystallography Open Database"}, "notes_on_the_results": {"notes": ["Thermal expansion, quasi-harmonic to first order, in the learned potential PET-MAD, which learned r²SCAN. The potential itself relaxed the crystal, to 11.94 Å³ per atom, and every value here is for that structure, which DFT didn't relax. The phonons are on a dense mesh, with the crystal pulled and pushed a little. The axes are those of its cell in Pnma, with a = 5.14, b = 3.30 and c = 5.63 Å. The values along them are very unsure: the length of our pulls alone can part two equivalent directions by 10 × 10⁻⁶/K, as it did when hcp Zr was treated as orthorhombic. It leaves out electrons, spins, defects, melting and other changes of phase, and any anharmonicity beyond the modes' shift with strain.", "At 300 K the mean linear coefficient is 10.2 × 10⁻⁶/K: 19.4 along a, −5.4 along b and 16.6 along c. The mean coefficient is 4.4 at 100 K, 8.7 at 200 K, 10.8 at 400 K, 11.2 at 500 K and 11.5 at 700 K. By 1000 K its length along an axis has changed by over 1.7%, beyond which this first-order theory isn't trusted. At face value, and if the crystal stays solid, it gives an average of 11.3 from 300 to 1000 K, which isn't counted as a result. The modes and the stiffness are kept as at 0 K, so a real crystal's coefficient usually rises further when hot.", "At 300 K the coefficient is the mean Grüneisen parameter, 1.61, times the heat capacity, 3.01 J/(K cm³), over three times the bulk modulus, 157.8 GPa by Reuss's bound, all at the volume that zero-point motion gives at 0 K. The first two multiply to the thermal pressure coefficient, by which the pressure rises at fixed volume: 4.83 MPa/K.", "The lowest third of the modes, at 151 cm⁻¹ on average and with 79% of their kinetic energy on Ni, have a Grüneisen parameter of 1.44, and add 3.3 × 10⁻⁶/K to the mean coefficient. For the middle third (253 cm⁻¹, 54% on Ni) those are 1.64 and 3.5, and for the highest (363 cm⁻¹, 83% on Si) 1.77 and 3.4.", "If the cell were held, the thermal pressure would grow by 5.81 along a, 4.12 along b and 4.68 along c, in MPa/K. The compliances that turn that into strain, at the volume of 0 K, are S₁₁ = 7.42, S₂₂ = 12.7, S₃₃ = 9.04, S₁₂ = −5.36, S₁₃ = −0.37 and S₂₃ = −5.70 per TPa.", "Zero-point motion changes the static crystal's volume by +0.68%, and warming to 300 K by a further +0.54%. That takes the bulk modulus from the static crystal's 158.1 GPa to 157.7. The heat capacity at 300 K is 21.8 J/(K·mol of atoms) at constant volume, and 22.1 at constant pressure."]}, "run_times": {"this_calculation": ["The learned potential PET-MAD, relaxation (8 atoms): 12 s on 4 vCPUs (AMD EPYC).", "The learned potential PET-MAD, relaxation, and quasi-harmonic phonons in supercells (8-atom unit cell): 2.5 min on 4 vCPUs (AMD EPYC).", "Together these used 11 vCPU-minutes."]}}